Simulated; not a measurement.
{"formula": "Na2ZrGeO5", "space_group": "P2_1/c", "property": "band gap", "method": {"name": "HSE06, without phonons or spin–orbit coupling, but for the values that name the coupling", "program": "dft", "known_error": "In our tests on crystals other than halides to which it gave 4 to 6 eV, HSE06 missed 14 measured band gaps by 0.4 eV on average, nearly always too narrow, and 28 edges of absorption by as much, either way."}, "structure": {"cell": {"a": 14.186, "b": 5.548, "c": 13.877, "beta": 119.51}, "sites": [["Na", "4e", 0.0769, 0.269, 0.4267], ["Na", "4e", 0.179, 0.7313, 0.3499], ["Na", "4e", 0.3221, 0.2554, 0.1717], ["Na", "4e", 0.4223, 0.731, 0.3524], ["Zr", "4e", 0.0624, 0.2323, 0.1934], ["Zr", "4e", 0.4362, 0.7366, 0.6316], ["Ge", "4e", 0.1583, 0.7125, 0.0922], ["Ge", "4e", 0.3399, 0.22, 0.4328], ["O", "4e", 0.0023, 0.5241, 0.2307], ["O", "4e", 0.0904, 0.6902, 0.4543], ["O", "4e", 0.1213, 0.6026, 0.6693], ["O", "4e", 0.1301, 0.0943, 0.6011], ["O", "4e", 0.2023, 0.2169, 0.847], ["O", "4e", 0.2988, 0.7714, 0.6492], ["O", "4e", 0.3588, 0.5887, 0.9685], ["O", "4e", 0.3826, 0.0989, 0.0492], ["O", "4e", 0.4127, 0.201, 0.8659], ["O", "4e", 0.496, 0.0329, 0.7266]], "relaxed_in": "r²SCAN", "starting_structure": "a measured one from the Crystallography Open Database"}, "values": {"band_gap_eV": 5.22, "gap_type": "direct", "valence_top_at": "Γ", "conduction_bottom_at": "Γ", "least_direct_gap_eV": 5.22, "band_gap_with_spin_orbit_eV": 5.22}, "ground_state": {"method": "r²SCAN", "program": "dft", "energy_above_hull_meV_per_atom": 5, "band_gap_eV": 4.2, "magnetic_order": "none"}, "notes_on_the_results": {"notes": ["Spin–orbit coupling doesn't change the gap in r²SCAN on this structure, and so is taken not to change HSE06's."]}, "run_times": {"this_property": ["HSE06 single point with band energies (72 atoms, 8 k-points, bands at 4 k-points): 38 s on 32 vCPUs (AMD EPYC).", "r²SCAN+SOC single point with band energies (72 atoms, 12 k-points, with a search for the band edges over many further k-points): 2.6 min on 16 vCPUs (Intel Xeon).", "Together these used 62 vCPU-minutes.", "Of these, the runs added for a study of the band edges with spin–orbit coupling (methods run: r²SCAN+SOC) used 42 vCPU-minutes.", "A calculation may also rest on runs that weren't added for it."]}}